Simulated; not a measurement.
{"formula": "La3Au3Bi4", "space_group": "I-43d", "property": "point defect", "of": {"defect": "Au on La's site"}, "method": {"name": "r²SCAN+rVV10 supercell at one k-point, searched from several starting structures in PBEsol, corrected for its size, and set against HSE06's band edges", "program": "VASP 6.6.1, with our DFT code for the band edges and the permittivity, and pydefect 0.10.1 for the correction"}, "notes": ["Charges from +2 to −4 were calculated, in a supercell of 60 atoms whose images lie 10.3 Å apart. There, at one mean-value k-point, away from Γ, VASP relaxed 24 defect structures with PBEsol, and then, with r²SCAN+rVV10, the best at each charge that the defect held. A relaxation stops, often at its first step in the second functional, once it is predicted to gain under 4 meV more in the first or 8 meV in the second, and that gain is counted. One that runs out of steps may have up to 50 meV left. The size correction (after Kumagai and Oba) uses a static permittivity of 34.", "The remaining notes are on the crystal's structure and ground state.", "The ground state's band edges weren't searched for again with spin–orbit coupling, so its gap with that may be too wide. The ground state's two gaps alone don't show whether spin–orbit coupling has inverted the bands.", "Without spin–orbit coupling, the gap in r²SCAN+rVV10 of a compound of Pb, Bi or Po can be far wider than the real one, as it is in PbTe and Bi₂Te₃.", "With spin–orbit coupling a gap in r²SCAN+rVV10 is usually too narrow, unless the bands are inverted, so it needn't be nearer the real one than the gap without."], "caution": "Some of these results are doubtful; see the notes after them.", "structure": {"cell": {"a": 10.334}, "sites": [["La", "12a", 0.375, 0, 0.25], ["Au", "12b", 0.875, 0, 0.25], ["Bi", "16c", 0.0874, 0.0874, 0.0874]], "relaxed_in": "r²SCAN+rVV10", "starting_structure": "a calculated one from the Materials Project"}, "values": {"host_band_gap_eV": 0.77, "stable_charges": [0, -1, -2], "transition_levels": [{"charges": "0/-1", "above_valence_band_eV": 0.14, "below_conduction_band_eV": 0.64, "kind": "probably a shallow acceptor"}, {"charges": "-1/-2", "above_valence_band_eV": 0.2, "below_conduction_band_eV": 0.57}], "formation_energy_with_fermi_level_at_valence_band_top_eV": {"0": 2.04, "-1": 2.17, "-2": 2.38, "-3": 3.92}, "formation_energy_with_fermi_level_in_mid_gap_eV": 1.6, "growth_for_these_energies": {"favours_the_defect": "most", "chemical_potentials_from_elements_at_0_K_eV": {"Au": -0.03, "La": -3.12}, "in_equilibrium_with": ["elemental Bi", "solid LaAu₆ (structure by analogy)"]}, "opposite_growth": {"chemical_potentials_from_elements_at_0_K_eV": {"Au": -0.34, "La": -1.99}, "in_equilibrium_with": ["solid LaBi from the Materials Project", "solid LaAu₃ from our own calculations"], "adds_to_formation_energy_eV": 1.44}, "unpaired_electrons": {"0": null, "-1": 1, "-2": 0}}, "ground_state": {"method": "r²SCAN+rVV10", "program": "our DFT code", "energy_above_hull_meV_per_atom": 0, "magnetic_order": "none"}, "notes_on_the_results": {"notes": ["Aligned by the mean electrostatic potential, HSE06's valence-band top lies 0.11 eV below r²SCAN+rVV10's, and its conduction-band bottom 0.09 eV above r²SCAN+rVV10's, whose gap is 0.58 eV with the supercell's settings. These values leave out spin–orbit coupling, which narrows the ground state's gap by 0.20 eV. Unless it is said below, a deep level stays put while those edges move, so its depth changes by that edge's shift.", "At a charge of 0 and −1 the hole has a wide orbital made of the band's own states, so that hole's energy is counted from the valence-band top, and moves with it from r²SCAN to HSE06.", "At a charge of −2, it has 4 Bi at 2.68 to 3.61 Å, 2 Au at 2.91 Å and 2 La at 3.15 to 3.20 Å, where La had 4 Au at 3.16 Å and 8 Bi at 3.53 to 3.62 Å (of which 2 Au are now 3.77 to 5.32 Å away and 4 Bi are now 4.41 to 5.45 Å away), and lies 2.2 Å off the site. At a charge of −1, with one unpaired electron and 31% of the atoms' spin on six Bi, it has 4 Bi at 2.68 to 3.61 Å, 2 Au at 2.90 Å and 2 La at 3.14 to 3.21 Å, where La had 4 Au at 3.16 Å and 8 Bi at 3.53 to 3.62 Å (of which 2 Au are now 3.77 to 5.32 Å away and 4 Bi are now 4.40 to 5.40 Å away), and lies 2.2 Å off the site. At a charge of 0, it has 4 Bi at 2.68 to 3.60 Å, 2 Au at 2.90 Å and 2 La at 3.12 to 3.22 Å, where La had 4 Au at 3.16 Å and 8 Bi at 3.53 to 3.62 Å (of which 2 Au are now 3.77 to 5.31 Å away and 4 Bi are now 4.39 to 5.35 Å away), and lies 2.2 Å off the site.", "The following capture's numbers are only for information, and aren't settled, since a carrier has a wide orbital, which so small a cell confines. At a charge of −1 the defect can capture an electron from the conduction-band bottom, which frees 0.57 eV. The atoms then move, by 1.6 amu^½ Å in mass-weighted distance, and give 0.03 eV to phonons, so the emission peaks at 0.54 eV. They relax too little within the cell for the phonons' energy to be told from noise, but by a classical estimate the band is 0.09 eV wide at half its height at 300 K. As it came, that energy is 11 meV, for a Huang–Rhys factor of 2.8, which is only for information. The two states' parabolas cross 2.5 eV up, which is the classical barrier to capture without light. Any error in HSE06's gap passes into these energies.", "Where Au has a partly filled d or f shell, its levels are less sure, since r²SCAN misplaces such a shell. The spin isn't settled, since with two unpaired electrons the charge of 0 lies only about 0.04 eV higher than with none. Much of the conduction-band bottom lies on La, whose 4f levels r²SCAN+rVV10 misplaces, so the defect's levels are less sure than usual.", "These further numbers aren't settled. A state at a charge of +1 isn't counted, since a carrier is too loosely held for this method to be trusted on its energy. If it is counted, then by r²SCAN+rVV10's own states, at +1, 0, −1, −2, −3 and −4, (+1/0) lies 0.03 eV above the valence-band top. A carrier in a wide orbital is counted from its band edge there, and moves with it from r²SCAN to HSE06. The energy of so spread a hole depends on the cell. At its one k-point, the perfect crystal's highest filled level lies 0.10 eV below the valence-band top.", "With the Fermi level at the valence-band top, the formation energy is 5.12 eV at a charge of −4. By these runs that charge is never stable, and in a larger cell the defect may not keep it.", "The level (0/−1) is probably shallow, since nearly all of its depth is the correction for the cell's size. At a charge of −3, where it isn't stable, the last carriers may be the band's own, which only so small a cell holds near the defect. The charge −1 is stable by only 0.03 eV, which is within this method's error, so it may not be stable at all. Each charge's spin was chosen at a k-point that splits degenerate levels, and in PBEsol unless another came close there, so a higher one may be the true one. At a charge of −2, −1 and 0 it has moved so far that it is really an interstitial beside a vacancy. Only the nearest neighbours are listed, so longer bonds may be left out."], "on_the_method": {"known_error": "This sort of defect wasn't checked systematically, but donors' levels deeper than 0.1 eV were 0.4 eV from measured ones on average, and anion vacancies' 0.6 eV; formation energies were 0.5 eV off for Schottky and Frenkel pairs, nearly all in halides, and a like calculation of neutral oxygen vacancies was 0.8 eV off."}}, "run_times": {"this_property": ["Our DFT code, r²SCAN single point, 2 runs (20 atoms): 20 s (3×3×3 k-mesh) and 44 s (5×5×5 k-mesh) on 4 vCPUs (AMD EPYC).", "Our DFT code, r²SCAN single point with band energies, 2 runs (20 atoms, 4×4×4 k-mesh): 18 s (bands at 20 k-points) and 32 s (bands at 28 k-points) on 16 vCPUs (AMD EPYC).", "Our DFT code, r²SCAN single point with band energies (20 atoms, 4×4×4 k-mesh, bands at 12 k-points): 56 s on 4 vCPUs (AMD EPYC).", "Our DFT code, HSE06 single point with band energies (20 atoms, 3×3×3 k-mesh, bands at 3 k-points): 4.8 min on 16 vCPUs (AMD EPYC).", "Our DFT code, r²SCAN single point with band energies (20 atoms, 32 k-points, bands at 4 k-points): 32 s on 4 vCPUs (AMD EPYC).", "Our DFT code, r²SCAN DFPT Γ-point phonons, permittivity and Born charges with their ground state (20 atoms, 5×5×5 k-mesh, further k-points of its own for the field's response): 5.3 min on 16 vCPUs (AMD EPYC).", "pydefect, finite-size charge corrections, 27 runs: 2 to 4 s each on 4 vCPUs, summing to 70 s.", "Its runs, timed or not, include those on the perfect crystal, and any on an element, but not those behind its hull of competing phases."]}}